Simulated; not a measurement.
{"fragment": "SiH3", "formula": "SiH3", "covered_by": "Br*, 8 in the cell, or 6.5 a nm²", "face": "tetragonal MoSi₂(112)", "about": "Part of a network of reactions for the thermal atomic layer deposition of MoSi2 on itself. The slab was cut from the crystal at rev-vdW-DF2's lattice (a = 3.215, c = 7.867 Å), and is 8.3 Å thick, with its lowest 57% of atoms held and Si outermost. In rev-vdW-DF2 it had the lowest surface energy of 19 endings of 9 low-index faces that aren't polar, each in its smallest cell, at chemical potentials midway between those of the film's equilibria with its two neighbouring solids. In rev-vdW-DF2's tests of this slab with Cl, CO and an adatom, a finer k-mesh than the energies' moved an energy of adsorption by up to 0.02 eV (1.8%), a wider cell (where the site was the same) by 0.03 eV (2.3%), and more held layers by 0.09 eV (7.4%), where the percentages are of those energies' mean size. Its outer atoms shift off their symmetric places, in patterns that lie within 0.02 eV a cell of one another. The film is taken to be this form of the crystal, though it may grow in another, or be amorphous.", "method": "Plane-wave PAW DFT in our DFT code. rev-vdW-DF2 made the structures and vibrations, from starts that learned potentials proposed, and r²SCAN+rVV10, optB88-vdW and RPBE are single points on those structures. optB88-vdW is close kin to rev-vdW-DF2, so their agreement shows little. RPBE has no dispersion, so it binds large fragments too weakly, to the slab and to each other. A star marks what is adsorbed. Energies are electronic, with no zero-point energy unless they say so. PET-MAD ran with D3 dispersion. The slab is Mo24Si60, with its lowest 48 atoms held, in a cell of 1.24 nm² by 25 Å, with a dipole correction. Its k-mesh is 2×2 shifted for structures and 3×3 for energies, which are extrapolated from a Gaussian smearing of 0.2 eV. Each energy had a search for lower electronic states. rev-vdW-DF2's also tested for a magnet, and the other methods have spin only where it found one. In a bond or a structure the slab's atoms are marked (s) and the layer's (l), and z is from the slab's highest atom under the layer alone. Atoms count as bonded within 1.22 times the sum of their covalent radii plus 0.1 Å, and hollows of different stacking aren't told apart. Wavenumbers are with the slab held still, so by the reduced mass the stretch of a bond to one of its atoms is too low, by up to about half where that atom is much the lighter. The layer is held still too, so the stretch of a heavy atom's bond to one of its light atoms can be several times too low. The layer's copies are spectators, and whatever the equation names is added to them. Every structure has that same count, which stay whole on the slab but are arranged anew, and its energy is taken against the layer alone, as its own search arranged it, which needn't be the lowest way. What is added can squeeze the spectators into the rest of a small cell, which can cost more than on a wide face at this coverage. Only a metal atom that is added, bare or in a complex, may bond to spectators, and not if one of its ligands is their like. Any other bond to one counts as another species, and so as another step. Whether such a layer would form, or last at a process's temperature, isn't tested here.", "the_layer_alone_in_rev-vdW-DF2": {"copies_by_their_bonds": {"Br to 1 Si": 6, "Br to 1 Mo and 1 Si": 2}, "it_rebuilds_the_face": "It moves atoms of the slab by up to about 0.9 Å."}, "known_errors": ["Against 9 binding energies of H, O and small molecules on Ru, Rh and Ir, derived from measurements, the mean absolute error was 0.33 eV (29% of the mean size) in rev-vdW-DF2, 0.49 (43%) in r²SCAN+rVV10, 0.33 (29%) in optB88-vdW and 0.29 (25%) in RPBE. In rev-vdW-DF2, all of them were too strong. RPBE's error is mostly that of NH₃ and two alkanes, which it binds too weakly or not at all. In rev-vdW-DF2, 7 differences between them of over 0.2 eV (0.61 on average) were 25% off, and 100% had the right sign. So rev-vdW-DF2 missed our pass mark (0.2 eV and 25%, with differences under 50% off and 85% right in sign). Trends between faces are barely tested. No measured case had a halogen, a precursor or a large ligand, or was on Mo or a compound.", "That check is of clean faces. Among spectators only two values were checked, water's binding among O on Ru and CO's barrier to burning among O on Rh (with 0.44 of a layer, against the measured 0.5), and the mean absolute error was 0.18 eV (20% of the mean size) in rev-vdW-DF2, 0.33 (37%) in r²SCAN+rVV10, 0.18 (21%) in optB88-vdW and 0.27 (30%) in RPBE. These are too few for a pass.", "A lower arrangement may exist. A fragment that is no step's reactant has seldom had such a start.", "Of 161 random states and tops on covered faces, a search twice as long from another seed found one lower by over 0.1 eV for 29 (18%), by 1.12 eV at most, and only a higher one for 25. It found one for 1 of the 2 that had none.", "In 14 random cases with no spin in the narrower cells, VASP's r²SCAN+rVV10 gave the saddles' heights over their two ends within 0.008 eV of this program's on average (1.0% of their mean size), and 0.04 eV at worst."], "search": "The learned potential PET-MAD relaxed 124 starts, and then 64 changes to the lowest. Some were set aside, as it bonded to a spectator (25 starts); one of the slab's atoms left its site (3 starts); a spectator rose out of contact with the slab (3 starts). Another learned potential relaxed the lowest again. DFT relaxed 5 of the proposed structures.", "reaction": "SiH4(g) → SiH3* + 0.5 H2(g)", "its_energy_eV": {"covered": {"rev-vdW-DF2": -0.06, "r²SCAN+rVV10": -0.11, "optB88-vdW": -0.1, "RPBE": 0.8, "range": "0.91 eV, 340% of their mean size (0.05 eV without RPBE)", "signs": "differ, but only by RPBE's"}, "clean": {"rev-vdW-DF2": -0.78, "r²SCAN+rVV10": -0.85, "optB88-vdW": -0.8, "RPBE": -0.51}}, "rise_from_the_clean_face_eV": {"rev-vdW-DF2": 0.72, "r²SCAN+rVV10": 0.75, "optB88-vdW": 0.71, "RPBE": 1.31, "range": "0.60 eV, 69% of their mean size (0.04 eV without RPBE)", "signs": "agree"}, "in_rev-vdW-DF2": {"bonded": "Si to 1 Si", "bonded_on_the_clean_face": "Si to 1 Si", "bonds_to_the_slab_Å": {"Si1–Si(s)": [2.36]}, "own_bonds_Å": {"Si1–H2": 1.49, "Si1–H3": 1.49, "Si1–H4": 1.5}, "bader_charge_e": 0.16, "bader_charges_e": {"Si1": 2.07, "H2": -0.64, "H3": -0.64, "H4": -0.63}, "work_function_eV": {"the_layer_alone": 5.46, "with_it": 5.19}, "wavenumbers_cm-1": "74 111 220 275 468 473 808 892 898 2132 2155 2179", "to_the_nearest_spectators_Å": ["H3–Br(l) 3.05", "H2–Br(l) 3.73", "Si1–Br(l) 3.75"], "structure_Å": "Si1 0.00 0.00 2.30; H2 -0.49 1.34 2.74; H3 -0.60 -1.08 3.13; H4 1.49 -0.05 2.40; Si(s) -0.37 -0.19 -0.02; Br(l) -2.22 -3.57 2.42; Br(l) -2.76 3.89 1.25; Br(l) -3.75 0.01 2.26"}, "notes_on_the_results": {"doubts": ["SiH3*, with the layer, moves an atom of the slab by about 1.1 Å, so it doesn't simply lie on the face as that was cut."]}, "run_times": ["a search for a fragment's layers with the learned potential PET-MAD (102 atoms): 2,178 s on 16 vCPUs (AMD EPYC).", "anneals by molecular dynamics, and relaxations with a learned potential, and not DFT (92 atoms): 84 s on one shared H100.", "relaxations with a learned potential, and not DFT, 2 runs (92 to 96 atoms): 1 to 2 s each on one shared H100.", "rev-vdW-DF2 relaxation of a slab in our DFT code, 10 runs (92 to 96 atoms): 55 to 87 s each on 16 vCPUs (AMD EPYC, Intel Xeon).", "rev-vdW-DF2 single point on a slab in our DFT code, with a search for lower electronic states, 4 runs (92 to 96 atoms): 25 to 236 s each on 16 vCPUs (AMD EPYC).", "a search for a fragment's poses with the learned potential PET-MAD (88 atoms): 119 s on 16 vCPUs (AMD EPYC).", "a search for a fragment's poses among spectators with the learned potential PET-MAD (96 atoms): 449 s on 16 vCPUs (Intel Xeon).", "r²SCAN+rVV10 single point on a slab in our DFT code, with a search for lower electronic states, 2 runs (92 to 96 atoms): 113 to 128 s each on 16 vCPUs (AMD EPYC).", "optB88-vdW single point on a slab in our DFT code, with a search for lower electronic states, 2 runs (92 to 96 atoms): 49 to 57 s each on 16 vCPUs (AMD EPYC).", "RPBE single point on a slab in our DFT code, with a search for lower electronic states, 2 runs (92 to 96 atoms): 32 to 37 s each on 16 vCPUs (AMD EPYC).", "rev-vdW-DF2 force constants of an adsorbate by finite differences in our DFT code (96 atoms): 234 s on 16 vCPUs (AMD EPYC)."]}